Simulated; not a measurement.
{"formula": "Sr2RhSn2", "space_group": "C2/m", "property": "Bader charges", "method": {"name": "r²SCAN, with Bader's analysis of the density", "program": "our DFT code", "known_error": "In our tests on over 100 crystals, our DFT code's and VASP's mean charges of an element differed by 0.01 e in the median, and by about 0.3 e at most, in perchlorates, where our DFT code's match a calculation with all the electrons."}, "notes": ["Sites are numbered by element in the order of the structure's list, and are given only where an element's atoms differ by 0.05 e or more.", "A Bader charge is not an oxidation state: in a salt it's usually smaller, and in an alloy it also counts how the atoms share the space.", "Our own script averages the atoms' charges, and gives any maximum of the density on a bond between two like atoms of a non-metal or metalloid to those atoms.", "Electrons between the atoms, as in an electride, count as an atom's unless the density has a maximum there.", "The values leave out spin–orbit coupling."], "structure": {"cell": {"a": 11.698, "b": 4.762, "c": 11.553, "beta": 116.82}, "sites": [["Sr", "4i", 0.0087, 0, 0.1669], ["Sr", "4i", 0.1864, 0, 0.6096], ["Rh", "4i", 0.2833, 0, 0.1551], ["Sn", "4i", 0.3172, 0, 0.9375], ["Sn", "4i", 0.4908, 0, 0.6255]], "relaxed_in": "r²SCAN", "starting_structure": "a calculated one from the Alexandria database"}, "values": {"mean_charges_e": {"Sr": 1.34, "Rh": -1.19, "Sn": -0.75}, "charges_of_unlike_sites_e": {"Sn1": -0.24, "Sn2": -1.25}, "mean_basin_volumes_Å3": {"Sr": 21.2, "Rh": 28.2, "Sn": 36.5}}, "ground_state": {"method": "r²SCAN", "program": "our DFT code", "energy_above_hull_meV_per_atom": 37, "magnetic_order": "none"}, "run_times": {"this_property": ["Our DFT code, r²SCAN single point with Bader charges (10 atoms, 384 k-points): 21 s on 16 vCPUs (AMD EPYC)."]}}